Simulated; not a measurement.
{"formula": "KMn(SeO4)2", "space_group": "P-1", "property": "altermagnetism and spin splitting", "method": {"name": "r²SCAN", "program": "dft", "known_error": "Its classing of a given order agreed with a second analysis for all 137 antiferromagnets in our tests, so it is as sure as the calculated order and structure."}, "notes": ["The remaining notes are on the crystal's structure and ground state.", "r²SCAN can choose the wrong magnetic order, or give one to a crystal that really has none."], "caution": "The crystal's structure or ground state is in some doubt; see the notes after the results.", "structure": {"cell": {"a": 4.838, "b": 5.012, "c": 7.95, "alpha": 83.02, "beta": 85.35, "gamma": 68.09}, "sites": [["K", "1a", 0, 0, 0], ["Mn", "1b", 0, 0, 0.5], ["Se", "2i", 0.3846, 0.3709, 0.2958], ["O", "2i", 0.2372, 0.2331, 0.4646], ["O", "2i", 0.2435, 0.7758, 0.6859], ["O", "2i", 0.2788, 0.7183, 0.311], ["O", "2i", 0.3149, 0.3054, 0.1135]], "relaxed_in": "r²SCAN", "starting_structure": "a calculated one from the Materials Project"}, "values": {"is_altermagnet": false, "largest_spin_moment_within_a_sphere_μB": 3.27}, "ground_state": {"method": "r²SCAN", "program": "dft", "energy_above_hull_meV_per_atom": 33, "magnetic_order": "antiferromagnetic"}, "notes_on_the_results": {"notes": ["In the calculated order, spins are opposed in all of the Mn–Mn pairs at 4.84 Å and in all at 5.01 Å. The real crystal's pattern can be another.", "It isn't an altermagnet, since a translation takes one spin's atoms to the other's, which makes the two spins' bands the same at every k-point. None of the orders that were searched is one.", "The remaining notes are on the crystal's structure and ground state.", "Without a U, the gap in r²SCAN of a compound with moments on an open d shell can be several times too narrow."]}}